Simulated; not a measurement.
{"formula": "RbCaScCl6", "space_group": "P-31c", "property": "refractive index and optical absorption", "method": {"name": "r²SCAN+rVV10 by independent particles, moved to HSE06's gap, without excitons, local fields, phonons or spin–orbit coupling", "program": "dft", "known_error": "In our tests on 54 crystals with direct gaps over 1.2 eV, it missed the refractive index measured below the gap by 3% on average, while Abbe numbers were about a quarter too high, and absorption near the edge was often only half the measured."}, "notes": ["The onsets rest on HSE06's gap, which is too narrow in such halides, and leave out excitons, which lower a real edge and so take back part of that error. In our tests on five, that gap lay from 1.5 eV under the measured edge of absorption to 0.3 above it.", "Coordinates of k are in the reciprocal axes of the conventional cell.", "The remaining notes are on the crystal's structure and ground state.", "The gap of a halide in r²SCAN+rVV10 is typically 25 to 35% too narrow, by our tests."], "structure": {"cell": {"a": 6.852, "c": 13.732}, "sites": [["Rb", "2b", 0, 0, 0], ["Ca", "2c", "1/3", "2/3", 0.25], ["Sc", "2d", "2/3", "1/3", 0.25], ["Cl", "12i", 0.0246, 0.3851, 0.6439]], "relaxed_in": "r²SCAN+rVV10", "starting_structure": "a calculated one from the Alexandria database"}, "values": {"refractive_index_at_long_wavelengths": 1.64, "electronic_permittivity": 2.68, "refractive_index_at_589_nm": 1.66, "refractive_index_at_589_nm_by_polarisation": {"across c": 1.67, "along c": 1.65}, "birefringence_at_long_wavelengths": 0.011, "birefringence_at_589_nm": 0.012, "abbe_number": 38, "onset_of_direct_absorption_at_1_per_μm_eV": 5.92, "onset_above_band_gap_eV": 0.01, "onset_of_direct_absorption_at_10_per_μm_eV": 5.94, "direct_absorption_at_589_nm_per_μm": 0, "efficiency_of_an_ideal_solar_cell_0.5_μm_thick_by_direct_absorption_percent": 0.0}, "ground_state": {"method": "r²SCAN+rVV10", "program": "dft", "energy_above_hull_meV_per_atom": 22, "magnetic_order": "none"}, "notes_on_the_results": {"notes": ["Every transition is moved up by 1.17 eV, which makes the least direct gap 5.92 eV, as in HSE06. That is also its band gap, to within 0.02 eV.", "The transition across r²SCAN+rVV10's least direct gap, at a point near k = (0.44, 0, 0), is weak: its Kane energy 2|p|²/m is 0.22 eV, as a mean over polarisations (0.26 across c and 0.15 along c). Several states lie at each end, and the Kane energy is summed over those at one end. The first transition at that point whose mean Kane energy is 1 eV or more lies 0.41 eV higher. But absorption is strong just above that gap, so the transition across the least direct gap doesn't describe the edge.", "Up to 13 eV, the mean ε₂, smoothed by 0.1 eV, has peaks of 3.4 at 6.4 eV, 2.9 at 7.7 eV, 4.2 at 8.9 eV and 2.8 at 9.9 eV."]}, "run_times": {"this_property": ["HSE06 single point with band energies (18 atoms, 12 k-points, bands at 5 k-points): 1.7 min on 16 vCPUs (Intel Xeon).", "r²SCAN+rVV10 single point with independent-particle optics (18 atoms, 32 k-points, 189 bands, k·p interpolation between the k-points): 49 s on 4 vCPUs (AMD EPYC).", "r²SCAN+rVV10 single point with independent-particle optics (18 atoms, 32 k-points, 1 k-point for the optics, 73 empty bands): 65 s on 4 vCPUs (Intel Xeon).", "Together these used 35 vCPU-minutes."]}}